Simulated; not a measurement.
{"formula": "Na4Al3Cr(P2O7)4", "space_group": "P1", "property": "magnetic ground state among collinear orders", "method": {"name": "r²SCAN+U (U = 1 eV on Cr)", "program": "dft", "known_error": "On oxides and halides with a U in our tests, it told rightly whether a magnet has a net moment or is an antiferromagnet in 158 of 184, missed measured ordered moments by 0.3 μB on average, and gave an order to 10 of 11 that really have none. Its competing phases and elements may have used any of our builds. Put on one zero, their energies agreed within 0.13 meV per atom in nine of ten, but about one magnetic run in fifty ended in another state."}, "notes": ["The moments are spins alone, and a site's is that within a sphere whose radius is about 0.4 of its atom's shortest bond.", "In our tests on oxides, the gap in r²SCAN with a U missed measured ones by 0.5 eV on average, and was about as often too wide as too narrow."], "caution": "Some of these results are doubtful; see the notes after them.", "values": {"magnetic_order": "ferromagnetic", "kind_of_order_is_decided_in_this_method": false, "net_moment_μB_per_formula_unit": 3.0, "magnetisation_T": 0.072, "site_moments_μB": {"Cr": 2.4}}, "structure": {"cell": {"a": 7.234, "b": 7.714, "c": 9.366, "alpha": 90.1, "beta": 111.73, "gamma": 90.13}, "sites": [["Na", "1a", 0, 0, 0], ["Na", "1a", -0.0009, 0.4487, 0.5014], ["Na", "1a", 0.5816, 0.4989, 0.0923], ["Na", "1a", 0.5809, 0.9523, 0.5935], ["Al", "1a", 0.0311, 0.4658, 0.0487], ["Al", "1a", 0.5498, 0.4849, 0.5436], ["Al", "1a", 0.5507, 0.9652, 0.0441], ["Cr", "1a", 0.0289, 0.9823, 0.5501], ["P", "1a", 0.2142, 0.2335, 0.3412], ["P", "1a", 0.2209, 0.2226, 0.8464], ["P", "1a", 0.3637, 0.721, 0.2494], ["P", "1a", 0.3659, 0.7283, 0.75], ["P", "1a", 0.6143, 0.1839, 0.3402], ["P", "1a", 0.6209, 0.2665, 0.8419], ["P", "1a", 0.9608, 0.6811, 0.753], ["P", "1a", 0.9597, 0.7649, 0.2484], ["O", "1a", 0.0997, 0.1926, 0.6774], ["O", "1a", 0.0949, 0.1161, 0.4017], ["O", "1a", 0.0969, 0.2693, 0.1735], ["O", "1a", 0.11, 0.341, 0.9128], ["O", "1a", 0.1668, 0.6236, 0.7363], ["O", "1a", 0.1675, 0.8283, 0.2382], ["O", "1a", 0.2908, 0.057, 0.9389], ["O", "1a", 0.289, 0.3951, 0.4396], ["O", "1a", 0.2918, 0.5575, 0.1534], ["O", "1a", 0.3012, 0.8928, 0.6547], ["O", "1a", 0.4064, 0.1231, 0.3515], ["O", "1a", 0.4167, 0.3301, 0.8584], ["O", "1a", 0.4747, 0.8407, 0.1832], ["O", "1a", 0.4767, 0.6078, 0.6846], ["O", "1a", 0.4832, 0.685, 0.4173], ["O", "1a", 0.4836, 0.7644, 0.9183], ["O", "1a", 0.601, 0.1701, 0.1753], ["O", "1a", 0.6002, 0.2794, 0.6752], ["O", "1a", 0.6453, 0.3716, 0.3969], ["O", "1a", 0.6482, 0.0789, 0.8979], ["O", "1a", 0.7545, 0.0582, 0.4506], ["O", "1a", 0.769, 0.3897, 0.95], ["O", "1a", 0.814, 0.8902, 0.1413], ["O", "1a", 0.8143, 0.5585, 0.6421], ["O", "1a", 0.9293, 0.8708, 0.7034], ["O", "1a", 0.9308, 0.5781, 0.1905], ["O", "1a", 0.9748, 0.7706, 0.4142], ["O", "1a", 0.9803, 0.6663, 0.9189]], "relaxed_in": "r²SCAN+U (U = 1 eV on Cr)", "starting_structure": "a calculated one from the Materials Project"}, "ground_state": {"method": "r²SCAN+U", "program": "dft", "energy_above_hull_meV_per_atom": 1}, "notes_on_the_results": {"notes": ["The magnetic order is undecided, since the lowest states are too close to rank with confidence. One of them has opposed spins and no net moment, and the values are for another. The spins lie 7.2 Å or more apart and hardly couple, so they would be paramagnetic at all but the lowest temperatures.", "This is the lowest state found from nine collinear starts. With the full k-points, and relaxed only where that promised a gain, the best other state, in which the share of Cr–Cr pairs that are opposed is none at 7.23 Å, all at 7.71 Å and all at 9.37 Å, lies within 0.1 meV per Cr of it."]}}